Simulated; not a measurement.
{"material": "amorphous SiO₂/largely crystalline HfO₂ with an oxide layer of 75% Ta and 25% Mo", "family": "dipole layers between amorphous silica and largely crystalline hafnia", "design": {"dopant": "Mo", "codopant": "Ta", "share": 75}, "added_cations_1e14_per_cm2": {"Mo": 1.81, "Ta": 5.44}, "method": "Learned potentials made this structure. NEP89 quenched the two films, and PET-MAD relaxed them, and then, with every mass set to 25 u, melted the middle of the stack at 5000 K, held it at 3200 K for 4.5 ps, cooled it to 1400 K in 9 ps and then to 100 K, and relaxed it. r²SCAN at 500 eV (PAW, Γ point, dipole correction) then relaxed it for up to 12 steps, towards 0.12 eV/Å. Atoms tagged 0 stayed where the potentials put them, and those tagged 2 moved as one body. The undoped stacks' and crystalline oxides' values were calculated beforehand in the DFT code, with the same PAW files. A threshold shift is the vacuum step of a blank, which is the same stack with a layer of HfO₂, less this stack's.", "check_against_measurements": "This method missed its check: for six elements, differences between mean shifts were 0.32 V off, where 0.25 was allowed and predicting no change gives 0.44. That supports a large change's direction, and not its size. The other quantities are unchecked. No measured shift was compared for Mo.", "limits": "There is no silicon channel, gate metal or fixed charge, and the layer was put at the interface by hand. The potentials have no explicit long-range electrostatics. PET-MAD's energies favour large dipoles more than r²SCAN's do, so it probably exaggerates differences between layers. The slab's free faces can set its gap. The melt's height is fixed by an assumed volume for each oxide, which the added thickness mostly repeats.", "note": "This is one small glass. Its step scatters from glass to glass by 0.6 to 1.2 V, depending on the layer, so only the mean of many is a prediction. A state's shares are as the DFT code divides it among the atoms, and another division would give other shares.", "zero_of_the_shifts": "The blank only adds HfO₂ to HfO₂, which should shift nothing, yet its vacuum step lies 0.26 ± 0.05 V from that of the stack with no layer, for an unknown cause. So the zero of these shifts is unsure by about that much, and those from the blank were mostly more negative than the measured ones.", "threshold_shift_of_all_cells_V": {"mean": -0.332, "standard_error": 0.071, "cells": 123, "mean_from_the_stack_with_no_layer": -0.061}, "r2SCAN": {"vacuum_step_hafnia_less_silica_eV": -1.077, "slab_gap_eV": 1.732, "highest_filled_state_shares": {"O": 0.95, "Si": 0.0, "Hf": 0.05, "Ta": 0.0, "Mo": 0.0}, "lowest_empty_state_shares": {"O": 0.38, "Si": 0.0, "Hf": 0.01, "Ta": 0.07, "Mo": 0.54}, "threshold_shift_V": -0.516, "largest_force_left_eV_per_angstrom": 0.098, "dopants": {"Mo": {"effective_coordination_number": 4.04, "oxygen_bond_angstrom": 1.784, "share_of_its_oxygens_on_Si": 0.0, "share_of_its_oxygens_on_Hf": 0.33}, "Ta": {"effective_coordination_number": 4.5, "oxygen_bond_angstrom": 1.901, "share_of_its_oxygens_on_Si": 0.26, "share_of_its_oxygens_on_Hf": 0.48}}, "Si_O_Si_bridges": 42, "oxygens_on_one_Si": 12, "O_O_bonds": 0}, "structure_from_the_learned_potentials": {"cell_angstrom": [10.5, 10.5, 30.0], "elements": "O O O Si O Si O Si O O O Si Si O Si O Si O O Si O O O Si Si O O O Si Si O Si O Si O Si O Si O Si O O Si O Si O O O O Si O O O O O O O O O O Si O Si O Si O O O O O Si O O O O O Hf O Hf Hf Hf Hf O O O O Hf O O Hf O O Hf O O Hf O O Hf O O O Hf O O O O Hf O Hf Hf O O O Hf O Hf O Hf O Hf O O Hf O O O O O O O O O O Hf Hf O Hf O Hf O O Hf O O O O Ta O O O O O Ta O O O O Mo Ta Mo O Ta O O O O Ta O O Ta O O", "tags": "00010110010111000001011011011100011010101001101101001010110000110101000111112111221121212222221222112111212122122211121211122221211211212212211211111111111111111111111111111", "positions_angstrom": [[5.747, 2.725, 7.619], [1.735, 3.892, 5.65], [0.318, 4.396, 7.797], [6.502, 2.74, 9.054], [6.294, 5.914, 7.479], [4.701, 4.741, 16.157], [4.332, 4.468, 11.979], [0.259, 4.372, 6.169], [9.318, 0.576, 5.388], [8.318, 4.701, 11.892], [5.131, 6.697, 5.383], [9.407, 8.771, 11.035], [1.114, 4.932, 9.08], [1.161, 1.357, 12.054], [8.843, 1.992, 6.049], [10.344, 5.91, 5.766], [7.461, 5.685, 8.581], [9.013, 8.357, 6.028], [1.593, 8.544, 7.752], [6.761, 10.254, 10.196], [6.5, 4.325, 5.428], [5.688, 9.163, 9.624], [9.798, 9.986, 12.06], [5.953, 2.95, 6.03], [1.544, 8.018, 9.264], [6.471, 6.442, 12.454], [3.918, 0.04, 8.615], [0.483, 4.949, 10.602], [2.276, 2.131, 12.968], [4.229, 8.977, 8.946], [9.634, 3.344, 5.559], [9.035, 6.769, 6.23], [1.346, 0.962, 8.421], [5.055, 3.01, 11.834], [6.183, 0.094, 11.721], [6.416, 5.857, 5.849], [0.235, 8.452, 10.119], [2.049, 9.017, 6.27], [5.096, 5.334, 14.722], [10.226, 0.905, 8.452], [7.316, 6.38, 10.007], [4.352, 7.884, 7.722], [3.193, 3.701, 6.378], [1.55, 6.459, 8.898], [7.777, 6.222, 11.564], [0.735, 9.336, 5.412], [2.984, 8.49, 9.892], [2.711, 0.902, 17.02], [9.304, 1.963, 7.618], [8.086, 3.304, 12.689], [8.743, 6.346, 7.803], [9.842, 10.011, 7.725], [2.546, 4.214, 9.561], [4.4, 3.028, 5.465], [8.139, 9.398, 10.212], [3.531, 5.275, 6.859], [5.434, 2.958, 10.259], [3.843, 1.982, 12.336], [7.236, 1.981, 5.714], [2.794, 10.474, 6.377], [9.833, 9.723, 6.125], [7.792, 6.409, 5.275], [10.13, 1.024, 11.612], [9.006, 2.07, 12.165], [3.943, 6.858, 6.485], [9.921, 1.092, 10.009], [7.516, 4.09, 8.898], [8.913, 7.399, 11.774], [2.828, 7.73, 5.672], [3.059, 2.506, 7.5], [2.815, 0.906, 7.73], [7.006, 1.184, 9.392], [1.122, 5.603, 20.021], [2.694, 0.228, 20.557], [1.662, 8.879, 13.398], [0.62, 1.669, 19.263], [0.442, 5.61, 24.295], [5.671, 8.606, 16.597], [0.371, 7.47, 20.361], [9.221, 1.58, 18.342], [2.193, 8.275, 23.19], [7.441, 5.611, 24.295], [1.897, 3.948, 18.238], [8.298, 10.491, 17.298], [7.443, 6.863, 22.711], [5.204, 0.183, 20.663], [9.191, 8.274, 23.193], [1.057, 6.925, 17.751], [7.44, 4.139, 22.907], [5.688, 3.024, 23.197], [0.441, 9.39, 22.907], [9.19, 4.463, 24.722], [7.443, 0.359, 24.301], [7.439, 1.613, 22.719], [7.133, 5.463, 19.92], [0.442, 0.358, 24.301], [5.696, 9.712, 24.722], [2.191, 4.461, 24.724], [2.006, 2.686, 16.322], [10.434, 1.997, 16.678], [7.444, 9.392, 22.904], [8.261, 8.034, 16.428], [7.19, 0.153, 20.561], [8.604, 3.482, 14.228], [5.686, 1.655, 24.673], [4.04, 3.226, 16.121], [2.19, 6.903, 24.662], [7.568, 3.646, 20.341], [5.691, 6.906, 24.665], [3.94, 5.611, 24.293], [0.682, 0.23, 20.639], [3.938, 4.138, 22.905], [9.189, 9.71, 24.725], [9.193, 1.653, 24.673], [3.891, 8.911, 20.345], [7.185, 1.863, 19.188], [4.596, 6.268, 13.074], [2.189, 1.651, 24.676], [0.617, 3.631, 19.963], [5.689, 4.465, 24.719], [5.922, 2.489, 17.459], [5.755, 2.983, 21.111], [5.765, 0.56, 16.762], [2.189, 3.021, 23.2], [0.441, 6.862, 22.71], [3.942, 6.864, 22.709], [2.194, 9.709, 24.72], [3.521, 6.937, 19.408], [9.194, 6.904, 24.667], [9.128, 0.63, 20.34], [2.093, 8.268, 21.132], [0.441, 1.611, 22.718], [2.234, 2.949, 21.036], [4.479, 2.386, 18.759], [9.189, 3.023, 23.198], [3.985, 1.863, 20.568], [3.938, 1.612, 22.718], [5.694, 8.275, 23.19], [9.14, 8.073, 21.179], [3.944, 0.358, 24.3], [3.946, 9.391, 22.906], [3.994, 9.446, 18.444], [7.418, 7.341, 20.402], [0.441, 4.138, 22.908], [2.122, 1.829, 14.514], [7.957, 2.554, 16.807], [2.848, 8.745, 15.973], [9.685, 6.915, 17.087], [3.597, 5.697, 16.889], [2.741, 6.479, 14.3], [9.006, 5.295, 16.595], [5.984, 4.452, 17.092], [0.689, 4.092, 15.609], [5.562, 9.938, 13.425], [9.301, 3.55, 18.81], [0.152, 7.514, 15.425], [6.473, 2.906, 12.664], [2.91, 6.494, 11.78], [7.164, 9.488, 16.365], [3.97, 10.13, 16.74], [1.815, 7.893, 14.75], [7.135, 9.87, 14.553], [9.409, 3.529, 15.917], [0.428, 9.232, 19.445], [4.805, 8.323, 13.23], [7.287, 9.112, 19.409], [9.218, 6.999, 18.902], [2.29, 4.842, 11.365], [9.347, 3.402, 21.186], [4.415, 0.151, 14.617], [2.46, 5.858, 18.385], [1.89, 3.715, 12.792], [5.65, 8.08, 21.09]]}, "structure_after_r2SCAN": {"cell_angstrom": [10.5, 10.5, 30.0], "elements": "O O O Si O Si O Si O O O Si Si O Si O Si O O Si O O O Si Si O O O Si Si O Si O Si O Si O Si O Si O O Si O Si O O O O Si O O O O O O O O O O Si O Si O Si O O O O O Si O O O O O Hf O Hf Hf Hf Hf O O O O Hf O O Hf O O Hf O O Hf O O Hf O O O Hf O O O O Hf O Hf Hf O O O Hf O Hf O Hf O Hf O O Hf O O O O O O O O O O Hf Hf O Hf O Hf O O Hf O O O O Ta O O O O O Ta O O O O Mo Ta Mo O Ta O O O O Ta O O Ta O O", "tags": "00010110010111000001011011011100011010101001101101001010110000110101000111112111221121212222221222112111212122122211121211122221211211212212211211111111111111111111111111111", "positions_angstrom": [[5.747, 2.725, 7.619], [1.735, 3.892, 5.65], [0.318, 4.396, 7.797], [6.494, 2.76, 9.054], [6.294, 5.914, 7.479], [4.837, 4.899, 16.099], [4.369, 4.595, 11.939], [0.259, 4.372, 6.169], [9.318, 0.576, 5.388], [8.29, 4.856, 11.911], [5.131, 6.697, 5.383], [9.405, 8.902, 11.046], [1.09, 4.942, 9.098], [1.165, 1.469, 12.054], [8.843, 1.992, 6.049], [10.344, 5.91, 5.766], [7.461, 5.685, 8.581], [9.013, 8.357, 6.028], [1.593, 8.544, 7.752], [6.74, 10.294, 10.198], [6.5, 4.325, 5.428], [5.68, 9.181, 9.638], [9.752, 10.122, 12.084], [5.953, 2.95, 6.03], [1.504, 8.082, 9.284], [6.421, 6.649, 12.365], [3.918, 0.04, 8.615], [0.499, 4.777, 10.618], [2.307, 2.209, 12.974], [4.229, 8.977, 8.945], [9.634, 3.344, 5.559], [9.035, 6.769, 6.23], [1.346, 0.962, 8.421], [5.078, 3.122, 11.83], [6.21, 0.156, 11.723], [6.416, 5.857, 5.849], [0.253, 8.646, 10.149], [2.049, 9.017, 6.27], [5.155, 5.497, 14.644], [10.226, 0.905, 8.452], [7.316, 6.431, 9.976], [4.352, 7.884, 7.722], [3.193, 3.701, 6.378], [1.302, 6.525, 9.005], [7.751, 6.358, 11.541], [0.735, 9.336, 5.412], [2.98, 8.476, 9.881], [2.864, 1.167, 17.068], [9.304, 1.963, 7.618], [8.103, 3.448, 12.69], [8.743, 6.346, 7.803], [9.842, 10.011, 7.725], [2.607, 4.383, 9.502], [4.4, 3.028, 5.465], [8.138, 9.479, 10.198], [3.531, 5.275, 6.859], [5.439, 3.008, 10.257], [3.867, 2.094, 12.318], [7.236, 1.981, 5.714], [2.794, 10.474, 6.377], [9.833, 9.723, 6.125], [7.792, 6.409, 5.275], [10.131, 1.146, 11.612], [9.027, 2.232, 12.134], [3.943, 6.858, 6.485], [9.931, 1.152, 10.006], [7.516, 4.09, 8.898], [8.916, 7.51, 11.748], [2.828, 7.73, 5.672], [3.059, 2.506, 7.5], [2.815, 0.906, 7.73], [6.981, 1.206, 9.375], [1.309, 5.894, 19.955], [2.91, 0.492, 20.64], [1.8, 9.133, 13.394], [0.828, 1.934, 19.256], [0.679, 5.864, 24.36], [5.783, 8.86, 16.658], [0.627, 7.744, 20.49], [9.408, 1.814, 18.358], [2.43, 8.528, 23.255], [7.678, 5.864, 24.36], [2.028, 4.209, 18.175], [8.446, 10.717, 17.307], [7.68, 7.117, 22.776], [5.43, 0.457, 20.676], [9.428, 8.528, 23.258], [1.295, 7.114, 17.517], [7.677, 4.393, 22.972], [5.926, 3.277, 23.262], [0.678, 9.643, 22.972], [9.427, 4.716, 24.787], [7.68, 0.612, 24.366], [7.676, 1.866, 22.784], [7.384, 5.713, 19.984], [0.679, 0.611, 24.366], [5.933, 9.965, 24.788], [2.428, 4.714, 24.79], [2.127, 2.892, 16.279], [10.587, 2.245, 16.687], [7.681, 9.645, 22.969], [8.347, 8.217, 16.535], [7.413, 0.421, 20.683], [8.628, 3.646, 14.221], [5.923, 1.909, 24.738], [4.084, 3.454, 16.035], [2.427, 7.157, 24.728], [7.816, 3.894, 20.398], [5.928, 7.16, 24.73], [4.177, 5.864, 24.358], [0.903, 0.586, 20.715], [4.175, 4.391, 22.97], [9.426, 9.963, 24.79], [9.43, 1.907, 24.738], [4.101, 9.175, 20.385], [7.387, 2.116, 19.226], [4.572, 6.446, 13.06], [2.426, 1.904, 24.741], [0.829, 3.896, 19.942], [5.926, 4.719, 24.784], [6.158, 2.678, 17.537], [5.998, 3.217, 21.174], [5.92, 0.816, 16.764], [2.426, 3.274, 23.265], [0.678, 7.116, 22.775], [4.179, 7.117, 22.775], [2.431, 9.962, 24.785], [3.635, 7.29, 19.35], [9.431, 7.158, 24.732], [9.332, 0.931, 20.367], [2.369, 8.481, 21.22], [0.678, 1.864, 22.783], [2.418, 3.196, 21.067], [4.681, 2.684, 18.808], [9.426, 3.276, 23.264], [4.214, 2.128, 20.621], [4.175, 1.865, 22.783], [5.931, 8.528, 23.256], [9.361, 8.299, 21.247], [4.181, 0.612, 24.366], [4.183, 9.644, 22.972], [4.176, 9.772, 18.496], [7.634, 7.595, 20.486], [0.678, 4.391, 22.973], [2.178, 1.889, 14.516], [8.161, 2.764, 16.84], [2.938, 9.067, 15.994], [9.871, 7.143, 17.09], [3.871, 5.921, 16.922], [2.774, 6.743, 14.38], [9.224, 5.5, 16.596], [6.164, 4.578, 16.956], [0.812, 4.248, 15.451], [5.673, 10.06, 13.479], [9.476, 3.776, 18.872], [0.179, 7.92, 15.403], [6.495, 3.028, 12.663], [2.824, 6.571, 11.835], [7.305, 9.692, 16.398], [4.114, 10.395, 16.773], [1.889, 8.196, 14.788], [7.274, 10.002, 14.568], [9.549, 3.741, 15.862], [0.684, 9.509, 19.606], [4.856, 8.463, 13.38], [7.528, 9.379, 19.537], [9.525, 7.275, 18.914], [2.33, 4.893, 11.36], [9.598, 3.683, 21.248], [4.581, 0.378, 14.643], [2.645, 6.121, 18.335], [1.963, 3.802, 12.817], [5.86, 8.326, 21.145]]}, "run_times": ["melt and quench of 2 cells with the learned potential PET-MAD, 64 runs (173 atoms): 2,261 to 5,002 s each on 4 vCPUs (AMD EPYC, Intel Xeon).", "r²SCAN relaxation, 128 runs (173 atoms): 143 to 1,154 s each on 16 vCPUs (AMD EPYC, Intel Xeon).", "HSE06 single point, 4 runs (173 atoms): 465 to 1,065 s each on 16 vCPUs (AMD EPYC, Intel Xeon)."]}